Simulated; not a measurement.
{"fragment": "Ir(CF3C(O)CC(CF3)O)(CO)2", "formula": "IrC7O4F6", "face": "Ir(111)", "about": "Part of a network of reactions for the thermal atomic layer deposition of Ir on itself. The slab was cut from the crystal at rev-vdW-DF2's lattice (a = 3.859 Å), and is 11.1 Å thick, with its lowest 67% of atoms held. In rev-vdW-DF2's tests of this slab with Cl, CO and an adatom, a finer k-mesh than the energies' moved an energy of adsorption by up to 0.02 eV (1.0%), a wider cell (where the site was the same) by 0.05 eV (2.3%), and more held layers by 0.06 eV (2.9%), where the percentages are of those energies' mean size.", "method": "Plane-wave PAW DFT. rev-vdW-DF2 made the structures and vibrations, from starts that learned potentials proposed, and r²SCAN+rVV10, optB88-vdW and RPBE are single points on those structures. optB88-vdW is close kin to rev-vdW-DF2, so their agreement shows little, and RPBE has no dispersion, so it binds large fragments too weakly. A star marks what is adsorbed. Each fragment is alone in its cell on a clean face, where a film that grows is crowded and rough. Energies are electronic, with no zero-point energy unless they say so. The slab is Ir150, with its lowest 100 atoms held, in a cell of 1.61 nm² by 30 Å, with a dipole correction. Its k-mesh is 2×2 shifted for structures and 3×3 shifted for energies, which are extrapolated from a Gaussian smearing of 0.2 eV. Each energy had a search for lower electronic states. rev-vdW-DF2's also tested for a magnet, and the other methods have spin only where it found one. Free molecules and solids were relaxed in rev-vdW-DF2 too, in cells and meshes of their own, and each method has one cutoff for them and the slab. Atoms count as bonded within 1.22 times the sum of their covalent radii plus 0.1 Å, and hollows of different stacking aren't told apart. Wavenumbers are with the slab held still, so by the reduced mass the stretch of a bond to one of its atoms is too low, by up to about half where that atom is much the lighter.", "search": "The learned potential PET-MAD relaxed 112 starts, which were made by docking it at random sites. It then tried 96 changes to the lowest. Another learned potential relaxed 144 more starts. DFT relaxed 5 of the proposed structures. Its state came from none of those searches' starts, but from a second search or a saddle's descent.", "known_errors": ["Against 9 binding energies of H, O and small molecules on Ru, Rh and Ir, derived from measurements, the mean absolute error was 0.33 eV (29% of the mean size) in rev-vdW-DF2, 0.49 (43%) in r²SCAN+rVV10, 0.33 (29%) in optB88-vdW and 0.29 (25%) in RPBE. In rev-vdW-DF2, all of them were too strong. RPBE's error is mostly that of NH₃ and two alkanes, which it binds too weakly or not at all. In rev-vdW-DF2, 7 differences between them of over 0.2 eV (0.61 on average) were 25% off, and 100% had the right sign. So rev-vdW-DF2 missed our pass mark (0.2 eV and 25%, with differences under 50% off and 85% right in sign). Trends between faces are barely tested. No measured case had a halogen, a precursor or a large ligand, or was on Mo or a compound.", "In all 26 whole reactions that were checked against tabulated enthalpies (of metal halides, carbonyls and RuO₄), all four methods put the way from the gaseous precursor to the film too far uphill, by a mean 1.6 to 1.9 eV a molecule (47% to 57% of the mean size). Their spread doesn't show this error, and how it's shared among the steps is unknown.", "A random 75 early fragments were searched again, about three times as hard and from another seed. In rev-vdW-DF2 that found a state over 0.1 eV lower (3% of a mean formation energy) in 6 of them, by at most 0.8 eV. The larger ones among them had had about 50 to 65 starts on PET-MAD, where later ones have 112."], "first_starts_that_became_something_else_on_PET-MAD": {"Ir(CF3C(O)CC(CF3)O)C(CO)* + O*": 1, "Ir(CF3C(O)CC(CF3)O)C* + CO* + O*": 1, "Ir(CF3C(O)CC(CF)O)(CO)2* + 2 F*": 1, "Ir(CF3C(O)CC(CF3)O)(CO)* + CO*": 1, "others": 1}, "formation_energy_eV": {"reaction": "Ir(solid) + 7 CH4(g) + 4 H2O(g) + 6 HF(g) → Ir(CF3C(O)CC(CF3)O)(CO)2* + 21 H2(g)", "rev-vdW-DF2": 11.72, "r²SCAN+rVV10": 12.36, "optB88-vdW": 11.24, "RPBE": 15.73, "range": "4.49 eV, 35% of their mean size (1.12 eV without RPBE)", "signs": "agree"}, "in_rev-vdW-DF2": {"bonded": "Ir to 3 Ir; C to 1 Ir (×2); C to 2 Ir; O to 1 Ir", "bonds_to_the_slab_Å": {"Ir1–Ir(s)": [2.56, 2.69, 2.74], "C4–Ir(s)": [2.0], "C7–Ir(s)": [2.21], "C8–Ir(s)": [2.1, 2.18], "O10–Ir(s)": [2.06]}, "own_bonds_Å": {"Ir1–C2": 1.87, "C2–O3": 1.15, "Ir1–C4": 2.04, "C4–O5": 1.18, "Ir1–O6": 1.98, "O6–C7": 1.37, "C7–C8": 1.51, "C8–C9": 1.45, "C9–O10": 1.27, "C9–C11": 1.55, "C11–F12": 1.35, "C11–F13": 1.35, "C11–F14": 1.34, "C7–C15": 1.55, "C15–F16": 1.36, "C15–F17": 1.35, "C15–F18": 1.35}, "bader_charge_e": -0.73, "bader_charges_e": {"Ir1": 0.65, "C2": 1.0, "O3": -1.07, "C4": 0.81, "O5": -1.07, "O6": -0.93, "C7": 0.51, "C8": -0.22, "C9": 0.8, "O10": -1.01, "C11": 1.8, "F12": -0.62, "F13": -0.61, "F14": -0.61, "C15": 1.75, "F16": -0.64, "F17": -0.61, "F18": -0.64}, "work_function_eV": {"clean": 5.75, "with_it": 5.97}, "d_band_centre_of_the_bonded_atoms_when_clean_eV": -2.13, "largest_move_of_a_slab_atom_Å": 0.2, "wavenumbers_cm-1": "27 49 56 60 63 69 78 85 91 117 130 148 153 176 184 195 218 234 257 264 286 364 400 427 433 444 448 484 491 494 503 505 516 539 578 622 639 676 695 715 761 824 1001 1034 1068 1087 1095 1124 1147 1184 1260 1406 1806 2019", "poses_and_their_eV_above_it_on_the_structures_mesh": [["Ir to 3 Ir; C to 1 Ir (×2); C to 2 Ir; O to 1 Ir", 0.0], ["Ir to 3 Ir; C to 1 Ir (×2); O to 1 Ir (×2)", 0.26], ["Ir to 2 Ir; O to 1 Ir (×2); C to 1 Ir (×2); C to 2 Ir", 0.3], ["Ir to 3 Ir; O to 1 Ir; C to 2 Ir; C to 1 Ir", 0.3], ["Ir to 3 Ir; C to 1 Ir (×2); C to 2 Ir", 0.46]], "structure_Å": "Ir1 0.00 0.00 2.19; C2 1.07 1.00 3.34; O3 1.77 1.66 3.98; C4 1.34 -1.54 2.15; O5 1.77 -2.26 2.98; O6 -1.65 0.86 2.85; C7 -2.81 0.51 2.20; C8 -2.91 -0.94 1.75; C9 -2.87 -2.12 2.59; O10 -2.82 -3.30 2.11; C11 -2.97 -2.14 4.13; F12 -2.10 -1.27 4.69; F13 -4.22 -1.80 4.50; F14 -2.70 -3.36 4.62; C15 -3.94 1.15 3.06; F16 -5.19 0.74 2.70; F17 -3.79 0.86 4.37; F18 -3.91 2.50 2.97; Ir(s) -1.44 -1.12 0.15; Ir(s) -0.03 1.28 -0.03; Ir(s) 1.36 -1.17 0.19; Ir(s) -2.80 1.27 0.13; Ir(s) -4.15 -1.12 0.07; Ir(s) -2.78 -3.53 0.06"}, "run_times": ["a search for a fragment's poses with the learned potential PET-MAD (168 atoms): 2,408 s on 16 vCPUs (Intel Xeon).", "relaxations with a learned potential, and not DFT (168 atoms): 39 s on one shared H100.", "rev-vdW-DF2 relaxation of a slab, 6 runs (150 to 168 atoms): 177 to 1,411 s each on 16 vCPUs (AMD EPYC, Intel Xeon).", "a run of the DFT code that needed more memory, 2 runs (150 to 168 atoms): 260 to 1,123 s each on 16 vCPUs (AMD EPYC, Intel Xeon).", "rev-vdW-DF2 single point on a slab, with a search for lower electronic states, 2 runs (150 to 168 atoms): 783 to 962 s each on 32 vCPUs (AMD EPYC).", "r²SCAN+rVV10 single point on a slab, with a search for lower electronic states, 2 runs (150 to 168 atoms): 475 to 3,412 s each on 16 vCPUs (AMD EPYC, Intel Xeon).", "optB88-vdW single point on a slab, with a search for lower electronic states, 2 runs (150 to 168 atoms): 189 to 493 s each on 16 vCPUs (AMD EPYC, Intel Xeon).", "RPBE single point on a slab, with a search for lower electronic states, 2 runs (150 to 168 atoms): 123 to 224 s each on 16 vCPUs (AMD EPYC).", "rev-vdW-DF2 single point on a slab, with a search for lower electronic states (150 atoms): 111 s on 16 vCPUs (AMD EPYC).", "rev-vdW-DF2 force constants of an adsorbate by finite differences in the DFT code, 3 runs (168 atoms): 2,633 to 7,430 s each on 16 vCPUs (AMD EPYC, Intel Xeon)."]}